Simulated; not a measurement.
{"formula": "Sc4CoZn3", "space_group": "P4/mmm", "property": "magnetic moments under pressure", "method": {"name": "r²SCAN, from cells of slightly less and more volume with the shape and atoms relaxed, at 0 K", "program": "dft", "known_error": "In our tests of r²SCAN on three strongly magnetic metals, the net moment's fall with pressure was within 12% of the measured one in two of them, but three times too small in YFe₂, and in 29 crystals whose d ln m/d ln V was 1 or more, another meta-GGA found no magnetic order in half, and typically differed by a factor of two in the rest."}, "notes": ["The remaining notes are on the crystal's structure and ground state.", "r²SCAN puts the magnetic metals Cr, Fe and Co too low in energy beside many of their compounds, so one that has been made can seem unstable, most of all where that element is among its competing phases.", "r²SCAN can give a metal moments that are too large, or that the real one lacks, and can choose the wrong order."], "values": {"log_moment_slope_with_log_volume": 1.25, "hydrostatic_bulk_modulus_GPa": 85.4}, "structure": {"cell": {"a": 3.274, "c": 13.272}, "sites": [["Sc", "2g", 0, 0, 0.1135], ["Sc", "2g", 0, 0, 0.3721], ["Co", "1c", 0.5, 0.5, 0], ["Zn", "1d", 0.5, 0.5, 0.5], ["Zn", "2h", 0.5, 0.5, 0.2432]], "relaxed_in": "r²SCAN", "starting_structure": "a calculated one from the Alexandria database"}, "ground_state": {"method": "r²SCAN", "program": "dft", "energy_above_hull_meV_per_atom": 3, "magnetic_order": "antiferromagnetic"}, "notes_on_the_results": {"notes": ["With 2% less and more volume (steps of 0.02 in ln V), and the shape and atoms relaxed, in the same magnetic order, the pressure changes by +1.78 and −1.64 GPa, which is a bulk modulus of 85.4 GPa. Each 1% of volume changes a by 0.33% and c by 0.35%.", "The integral of the spin density's size, which is 0.31 μB per atom, changes by −2.55% when squeezed and by +2.46% when stretched, so d ln m/d ln V is 1.25."]}, "run_times": {"this_property": ["r²SCAN relaxation in a fixed cell, 5 runs (16 atoms, 324 k-points, spin-polarised): from 28 s (1 step) to 41 s (3 steps) on 16 vCPUs (AMD EPYC), summing to 2.8 min."]}}